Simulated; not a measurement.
{"material": "GaSe on GaTe", "family": "stacked monolayers of unlike semiconductors", "design": {"first": "GaTe", "second": "GaSe"}, "what": "The band offsets of one monolayer on another. The barrier for an electron is the second sheet's conduction edge less the first's, and for a hole the first's valence edge less the second's. Where a sheet's two faces are of different elements, the one named last faces the other sheet. A polar sheet's free structure may be given either way up. No sheet's stability was tested. Structures are Cartesian, in Å.", "method": "Each free sheet is relaxed in r²SCAN+rVV10 within its structure type, after a rough relaxation in PBEsol. Its band edges against the vacuum are HSE06's, with r²SCAN's shift by spin–orbit coupling. A slightly strained common cell, relaxed in r²SCAN+rVV10, adds the dipole that joining makes. It stands for a twisted or incommensurate stack, on which the spacing and binding depend. The sheets' mixing of states and screening of each other are left out, as are excitons, and an alloy is one ordered cell. All is in VASP, without spin polarisation.", "check_against_measurements": {"summary": "No barrier for electrons was scored against a measurement in this family. Five between dichalcogenides of Mo, W or Pt were missed by 0.07 eV on average (Baranowski 2017, Li 2021, Catanzaro 2023, Zhao 2024, Zhang 2025). The one that was found for another sheet, from MoS₂ into BN, is converted from two measurements for holes that disagree (Xing 2020, Huberich 2026), and the calculation is 1.3 eV under their mean. The barrier for holes failed its check, mostly through doubtful measurements that it missed by up to 2.8 eV, as from WSe₂ into SnS₂ (Zribi 2019). It was 0.4 to 0.5 eV too small into BN from three dichalcogenides (Ulstrup 2019, Sushko 2020, Magorrian 2022), and 0.4 too large from MoSe₂ into PbI₂ (Xiao 2020). From WS₂ into GaS it is 0.97 eV, against 0.58 for stoichiometric GaS and 0.92 for a sulphur-poor film (Lu 2021). The least change below is a guess from those misses. No binding energy was checked.", "properties": {"barrier for electrons": {"bar": "unchecked", "least_change_taken_as_resolved": "0.6 eV"}}, "failed": {"barrier for holes": "an error in a change of 1.12 eV, against a bar of 0.35 and 1.07 for predicting no change, mostly through three doubtful measurements among nine"}}, "caution": "Some of these results are doubtful; see the notes after them.", "first": {"name": "GaTe", "formula": "GaTe", "structure_type": "like GaSe, with pairs of bonded cations", "edges_against_the_facing_vacuum_eV": {"r2SCAN": {"valence": -5.518, "conduction": -3.681}, "HSE06": {"valence": -5.756, "conduction": -3.521}, "HSE06_with_spin_orbit_shift": {"valence": -5.625, "conduction": -3.519}}, "edges_in_this_cell's_zone": ["0.13 Å⁻¹ from Γ", "M"], "gap_eV": 2.105, "least_direct_gap_eV": 2.52, "vacuum_rise_from_far_to_facing_side_eV": -0.0, "before_relaxing": {"symbols": ["Te", "Ga", "Ga", "Te"], "cell": [[4.004, 0.0, 0.0], [-2.002, 3.467566, 0.0], [0.0, 0.0, 18.819911]], "positions": [[0.0, 2.31171, 7.0], [0.0, 0.0, 8.189956], [0.0, 0.0, 10.629956], [0.0, 2.31171, 11.819911]]}, "relaxed": {"symbols": ["Te", "Ga", "Ga", "Te"], "cell": [[4.06497, 0.0, 0.0], [-2.032485, 3.520367, 0.0], [0.0, 0.0, 18.949462]], "positions": [[-0.0, 2.346911, 7.0], [-0.0, 0.0, 8.26209], [-0.0, 0.0, 10.687373], [-0.0, 2.346911, 11.949462]]}}, "second": {"name": "GaSe", "formula": "GaSe", "structure_type": "like GaSe, with pairs of bonded cations", "edges_against_the_facing_vacuum_eV": {"r2SCAN": {"valence": -6.069, "conduction": -3.491}, "HSE06": {"valence": -6.356, "conduction": -3.353}, "HSE06_with_spin_orbit_shift": {"valence": -6.333, "conduction": -3.35}}, "edges_in_this_cell's_zone": ["0.28 Å⁻¹ from Γ", "Γ"], "gap_eV": 2.983, "least_direct_gap_eV": 3.05, "vacuum_rise_from_far_to_facing_side_eV": 0.0, "before_relaxing": {"symbols": ["Se", "Ga", "Ga", "Se"], "cell": [[3.7268, 0.0, 0.0], [-1.8634, 3.227503, 0.0], [0.0, 0.0, 18.655148]], "positions": [[0.0, 2.151669, 7.0], [0.0, 0.0, 8.107574], [0.0, 0.0, 10.547574], [0.0, 2.151669, 11.655148]]}, "relaxed": {"symbols": ["Se", "Ga", "Ga", "Se"], "cell": [[3.751026, 0.0, 0.0], [-1.875513, 3.248484, 0.0], [0.0, 0.0, 18.760122]], "positions": [[-0.0, 2.165656, 7.0], [-0.0, 0.0, 8.164081], [-0.0, 0.0, 10.596041], [-0.0, 2.165656, 11.760122]]}}, "alignment": "type I, with both carriers lowest in GaTe", "barriers_from_first_into_second_eV": {"electron": 0.166, "hole": 0.712}, "stack": {"principal_strains": [[0.0234, 0.0234], [-0.0219, -0.0219]], "spacing_A": 3.684, "rigid_binding_meV_per_A2": 11.72, "rise_of_second_sheet_by_the_dipole_eV": -0.003, "before_relaxing": {"symbols": ["Te", "Ga", "Ga", "Te", "Te", "Ga", "Ga", "Te", "Te", "Ga", "Ga", "Te", "Te", "Ga", "Ga", "Te", "Te", "Ga", "Ga", "Te", "Te", "Ga", "Ga", "Te", "Te", "Ga", "Ga", "Te", "Se", "Ga", "Ga", "Se", "Se", "Ga", "Ga", "Se", "Se", "Ga", "Ga", "Se", "Se", "Ga", "Ga", "Se", "Se", "Ga", "Ga", "Se", "Se", "Ga", "Ga", "Se", "Se", "Ga", "Ga", "Se", "Se", "Ga", "Ga", "Se", "Se", "Ga", "Ga", "Se"], "cell": [[11.006808, 0.0, 0.0], [-5.503404, 9.532175, 0.0], [0.0, 0.0, 27.138584]], "positions": [[4.717204, 0.907826, 7.0], [7.075805, 1.361739, 8.26209], [7.075805, 1.361739, 10.687373], [4.717204, 0.907826, 11.949462], [3.931003, 4.993044, 7.0], [6.289604, 5.446957, 8.26209], [6.289604, 5.446957, 10.687373], [3.931003, 4.993044, 11.949462], [0.786201, 2.269566, 7.0], [3.144802, 2.723479, 8.26209], [3.144802, 2.723479, 10.687373], [0.786201, 2.269566, 11.949462], [3.144802, 9.078262, 7.0], [0.0, 0.0, 8.26209], [0.0, 0.0, 10.687373], [3.144802, 9.078262, 11.949462], [0.0, 6.354784, 7.0], [2.358601, 6.808697, 8.26209], [2.358601, 6.808697, 10.687373], [0.0, 6.354784, 11.949462], [7.862006, 3.631305, 7.0], [-0.786201, 4.085218, 8.26209], [-0.786201, 4.085218, 10.687373], [7.862006, 3.631305, 11.949462], [-3.931003, 7.716523, 7.0], [-1.572401, 8.170436, 8.26209], [-1.572401, 8.170436, 10.687373], [-3.931003, 7.716523, 11.949462], [-1.524468, 5.465653, 20.138584], [-3.358936, 6.524783, 18.974503], [-3.358936, 6.524783, 16.542543], [-1.524468, 5.465653, 15.378462], [2.144468, 5.465653, 20.138584], [0.31, 6.524783, 18.974503], [0.31, 6.524783, 16.542543], [2.144468, 5.465653, 15.378462], [5.813404, 5.465653, 20.138584], [3.978936, 6.524783, 18.974503], [3.978936, 6.524783, 16.542543], [5.813404, 5.465653, 15.378462], [0.31, 2.288261, 20.138584], [-1.524468, 3.347392, 18.974503], [-1.524468, 3.347392, 16.542543], [0.31, 2.288261, 15.378462], [3.978936, 2.288261, 20.138584], [2.144468, 3.347392, 18.974503], [2.144468, 3.347392, 16.542543], [3.978936, 2.288261, 15.378462], [7.647872, 2.288261, 20.138584], [5.813404, 3.347392, 18.974503], [5.813404, 3.347392, 16.542543], [7.647872, 2.288261, 15.378462], [-3.358936, 8.643045, 20.138584], [0.31, 0.17, 18.974503], [0.31, 0.17, 16.542543], [-3.358936, 8.643045, 15.378462], [0.31, 8.643045, 20.138584], [3.978936, 0.17, 18.974503], [3.978936, 0.17, 16.542543], [0.31, 8.643045, 15.378462], [3.978936, 8.643045, 20.138584], [7.647872, 0.17, 18.974503], [7.647872, 0.17, 16.542543], [3.978936, 8.643045, 15.378462]]}, "relaxed": {"symbols": ["Te", "Ga", "Ga", "Te", "Te", "Ga", "Ga", "Te", "Te", "Ga", "Ga", "Te", "Te", "Ga", "Ga", "Te", "Te", "Ga", "Ga", "Te", "Te", "Ga", "Ga", "Te", "Te", "Ga", "Ga", "Te", "Se", "Ga", "Ga", "Se", "Se", "Ga", "Ga", "Se", "Se", "Ga", "Ga", "Se", "Se", "Ga", "Ga", "Se", "Se", "Ga", "Ga", "Se", "Se", "Ga", "Ga", "Se", "Se", "Ga", "Ga", "Se", "Se", "Ga", "Ga", "Se", "Se", "Ga", "Ga", "Se"], "cell": [[11.006808, 0.0, 0.0], [-5.503404, 9.532175, 0.0], [0.0, 0.0, 27.390214]], "positions": [[4.715807, 0.907215, 7.001877], [7.071692, 1.364736, 8.221771], [7.067375, 1.366189, 10.654985], [4.71522, 0.904749, 11.882981], [3.930307, 4.99543, 7.000232], [6.289791, 5.444842, 8.221376], [6.289313, 5.441241, 10.652632], [3.933479, 4.994109, 11.885039], [0.785746, 2.270707, 7.006501], [3.147603, 2.727383, 8.221246], [3.154241, 2.729137, 10.653441], [0.795999, 2.271212, 11.852339], [3.143172, 9.079107, 7.005403], [-0.00128, -0.00028, 8.223857], [-0.002355, -0.003133, 10.653666], [3.132246, 9.086673, 11.866032], [2.3e-05, 6.35638, 7.0], [2.355091, 6.807933, 8.221093], [2.349388, 6.805052, 10.657628], [0.004046, 6.356802, 11.894044], [7.862942, 3.632125, 7.001222], [-0.785722, 4.091061, 8.220447], [-0.785257, 4.098361, 10.656127], [7.863624, 3.639365, 11.878859], [-3.93072, 7.717433, 7.004517], [-1.570288, 8.167818, 8.221391], [-1.565426, 8.164466, 10.658775], [-3.937465, 7.705045, 11.87001], [-1.525297, 5.46749, 20.389809], [-3.358121, 6.526069, 19.189164], [-3.357361, 6.521262, 16.757385], [-1.528716, 5.462174, 15.550501], [2.142527, 5.467323, 20.389601], [0.309284, 6.525408, 19.188006], [0.309499, 6.522167, 16.754665], [2.140309, 5.46524, 15.549614], [5.813484, 5.466136, 20.388577], [3.978919, 6.522585, 19.189587], [3.982362, 6.513626, 16.758314], [5.818835, 5.465183, 15.54658], [0.308441, 2.29007, 20.388688], [-1.526989, 3.349405, 19.191917], [-1.532761, 3.349632, 16.765616], [0.301943, 2.287417, 15.586146], [3.978396, 2.289669, 20.388951], [2.144684, 3.349426, 19.191063], [2.147431, 3.350882, 16.76329], [3.973615, 2.29359, 15.553985], [7.645917, 2.287431, 20.388981], [5.813849, 3.347886, 19.188827], [5.81419, 3.346268, 16.755719], [7.646982, 2.276272, 15.55905], [-3.357079, 8.643915, 20.389561], [0.311322, 0.169646, 19.194043], [0.314207, 0.165387, 16.772049], [-3.351971, 8.652363, 15.567871], [0.309448, 8.642622, 20.390214], [3.981976, 0.171489, 19.189743], [3.987037, 0.172154, 16.75954], [0.31256, 8.64033, 15.546709], [3.978117, 8.641879, 20.389207], [7.647883, 0.167777, 19.190166], [7.647863, 0.162461, 16.760796], [3.990316, 8.636684, 15.572453]]}}, "notes_on_the_results": {"warnings": ["One barrier is too near zero for this method to settle the type of alignment."]}, "run_times": ["r²SCAN+rVV10 relaxation of a free sheet in VASP, on 8×8 k-points (4 atoms): 214 s on 16 vCPUs (AMD EPYC).", "r²SCAN and HSE06 bands of a free sheet in VASP, on 12×12 k-points, 2 runs (4 atoms): 232 to 243 s each on 16 vCPUs (AMD EPYC).", "r²SCAN bands of a free sheet with spin–orbit coupling in VASP, on 24×24 k-points, 2 runs (4 atoms): 278 to 736 s each on 16 vCPUs (AMD EPYC).", "r²SCAN+rVV10 relaxation of a free sheet in VASP, on 9×9 k-points (4 atoms): 320 s on 16 vCPUs (AMD EPYC).", "r²SCAN+rVV10 search for the stack's spacing in VASP, on 2×2 k-points (64 atoms): 1,175 s on 60 vCPUs (Intel Xeon).", "r²SCAN+rVV10 relaxation of the stack in VASP, on 2×2 k-points (64 atoms): 1,237 s on 60 vCPUs (Intel Xeon).", "r²SCAN+rVV10 energy and dipole of the stack in VASP, on 2×2 k-points (64 atoms): 516 s on 60 vCPUs (AMD EPYC).", "r²SCAN+rVV10 energy and dipole of the stack's lower sheet in VASP, on 2×2 k-points (28 atoms): 354 s on 60 vCPUs (AMD EPYC).", "r²SCAN+rVV10 energy and dipole of the stack's upper sheet in VASP, on 2×2 k-points (36 atoms): 414 s on 60 vCPUs (AMD EPYC)."]}